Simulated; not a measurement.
{"formula": "Ca6Sn2NF", "space_group": "Fm-3m", "property": "infrared spectrum", "method": {"name": "r²SCAN, from the harmonic vibrations at Γ and the Born charges", "program": "dft", "known_error": "In our tests of r²SCAN on 200 measured infrared and Raman lines of 41 crystals, half of the frequencies were within 1.6% and nine in ten within 7%, soft ones worst, but no intensity was compared with a measurement."}, "notes": ["By symmetry, the optical modes are A1g + Eg + 2T2g, seen in Raman spectra alone; 4T1u, seen in infrared spectra alone; and T1g + T2u, seen in neither.", "Only a few kinds of bond are examined in naming a mode's motion, so it may also stretch others.", "The lines are at their harmonic, transverse frequencies. Stability away from Γ wasn't calculated. Intensities are areas, averaged over directions and for a mole of the formula as it's written. A relative one has the largest as 100, and is null where symmetry forbids the line. Only the main shares of the kinetic energy are given.", "The values leave out spin–orbit coupling.", "The remaining notes are on the crystal's structure and ground state.", "With spin–orbit coupling a gap in r²SCAN is usually too narrow, so it needn't be nearer the real one than the gap without."], "caution": "The crystal's structure or ground state is in some doubt; see the notes after the results.", "structure": {"cell": {"a": 9.78}, "sites": [["Ca", "24e", 0.241, 0, 0], ["Sn", "8c", 0.25, 0.25, 0.25], ["N", "4a", 0, 0, 0], ["F", "4b", 0.5, 0.5, 0.5]], "relaxed_in": "r²SCAN", "starting_structure": "a calculated one from the Materials Project"}, "values": {"infrared_active_lines": 4, "strongest_line_cm-1": 433, "its_intensity_km_per_mol": 3075, "total_intensity_km_per_mol": 6687, "highest_polar_longitudinal_frequency_cm-1": 452, "lines": [{"frequency_cm-1": 54, "symmetry": "T1g", "relative_intensity": null, "raman_active": false, "kinetic_energy": "Ca 100%"}, {"frequency_cm-1": 98, "symmetry": "T2g", "relative_intensity": null, "raman_active": true, "kinetic_energy": "Sn 100%"}, {"frequency_cm-1": 113, "symmetry": "T1u", "relative_intensity": 56, "raman_active": false, "kinetic_energy": "Sn 53%, Ca 45%"}, {"frequency_cm-1": 142, "symmetry": "T2u", "relative_intensity": null, "raman_active": false, "kinetic_energy": "Ca 100%"}, {"frequency_cm-1": 190, "symmetry": "Eg", "relative_intensity": null, "raman_active": true, "kinetic_energy": "Ca 100%"}, {"frequency_cm-1": 197, "symmetry": "T1u", "relative_intensity": 42, "raman_active": false, "kinetic_energy": "F 93%"}, {"frequency_cm-1": 209, "symmetry": "T2g", "relative_intensity": null, "raman_active": true, "kinetic_energy": "Ca 100%"}, {"frequency_cm-1": 245, "symmetry": "T1u", "relative_intensity": 19, "raman_active": false, "kinetic_energy": "Ca 96%"}, {"frequency_cm-1": 331, "symmetry": "A1g", "relative_intensity": null, "raman_active": true, "kinetic_energy": "Ca 100%"}, {"frequency_cm-1": 433, "symmetry": "T1u", "relative_intensity": 100, "raman_active": false, "kinetic_energy": "N 93%", "motion": "stretches Ca–N"}]}, "ground_state": {"method": "r²SCAN", "program": "dft", "energy_above_hull_meV_per_atom": 0, "magnetic_order": "none"}, "notes_on_the_results": {"notes": ["The Born charges, as means over directions and each element's atoms, are 2.24 for Ca, −3.69 for Sn, −3.67 for N and −2.43 for F. A line's dipole needn't follow from the mean Born charges, since their principal values run from 1.59 to 2.57 for Ca. A flat surface's strongest phonon polariton, at which the permittivity is −1, lies at 451 cm⁻¹.", "The remaining notes are on the crystal's structure and ground state.", "In r²SCAN, a gap as narrow as this crystal's is often half the real one, or less."]}, "run_times": {"this_property": ["r²SCAN DFPT Γ-point phonons, permittivity and Born charges with their ground state (10 atoms, 6×6×6 k-mesh, 13×13×13 k-mesh for the density and further k-points of its own for the field's response): 12 min on 4 vCPUs (Intel Xeon Platinum 8259CL)."]}}